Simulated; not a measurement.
{"formula": "ScTiCu", "space_group": "P4/nmm", "property": "electric field gradients and quadrupole couplings", "method": {"name": "r²SCAN", "program": "dft", "known_error": "In our tests on 74 crystals, none a known magnet or with a U, 83 quadrupole couplings lay typically 10% from the measured ones, but small ones can be far off, and in four salts with nearly degenerate d orbitals Fe's Mössbauer splittings were mostly 1.6 to 3 times too large."}, "notes": ["The gradients are for atoms at rest. Vzz is the tensor's principal value of largest size. A coupling is the size of eQVzz/h, for the isotope's tabulated quadrupole moment Q (Stone, IAEA, INDC(NDS)-0833, 2021).", "The gradients are those of the magnetic state, whose order, uneven filling of the orbitals or slight distortion can give a site a gradient or an asymmetry that the structure's symmetry forbids. Where it makes a site's atoms differ, the largest is given. An NQR line leaves out the hyperfine field of that order, which would split it."], "caution": "Some of these results are doubtful; see the notes after them.", "values": {"sites": {"Sc": {"Vzz_1e21_V_per_m2": -3.01, "asymmetry": 0.0, "isotope": "45Sc", "quadrupole_coupling_size_MHz": 16.0, "highest_NQR_line_MHz": 3.43}, "Ti": {"Vzz_1e21_V_per_m2": 2.49, "asymmetry": 0.0, "isotope": "49Ti", "quadrupole_coupling_size_MHz": 14.9, "highest_NQR_line_MHz": 3.19}, "Cu": {"Vzz_1e21_V_per_m2": -3.16, "asymmetry": 0.0, "Vzz_axis": "along c", "isotope": "63Cu", "quadrupole_coupling_size_MHz": 16.8, "highest_NQR_line_MHz": 8.4}}}, "structure": {"origin_choice": 2, "cell": {"a": 3.085, "c": 10.936}, "sites": [["Sc", "2c", 0.25, 0.25, 0.1191], ["Ti", "2c", 0.25, 0.25, 0.4205], ["Cu", "2c", 0.25, 0.25, 0.7143]], "relaxed_in": "r²SCAN", "starting_structure": "a calculated one from the Open Quantum Materials Database"}, "ground_state": {"method": "r²SCAN", "program": "dft", "energy_above_hull_meV_per_atom": 82, "magnetic_order": "ferromagnetic", "kind_of_order_is_decided_in_this_method": false}, "notes_on_the_results": {"notes": ["By Löwdin's projections, Cu's d orbitals hold 9.66 electrons, and dxy + dx²−y² − (dxz + dyz)/2 − dz² is 0.00, with z along the axis of Vzz. These counts move charge from anions to cations, so they compare only between sites with like neighbours, and to about 0.03 electron. A positive imbalance makes Vzz more positive, but uneven p orbitals, which aren't counted, often outweigh it.", "At Sc and Ti, a coarser mesh of k-points may change the gradient by up to a quarter, or by 0.04 × 10²¹ V/m² where it is small.", "The remaining notes are on the crystal's structure and ground state.", "The magnetic order is undecided, since the lowest states are too close to rank with confidence. DFT often gives a metal weak moments that the real one lacks, so this one's may not be real."]}, "run_times": {"this_property": ["r²SCAN single point with electric field gradients, 2 runs (6 atoms, spin-polarised): 30 s (1,800 k-points) and 53 s (3,610 k-points) on 16 vCPUs.", "r²SCAN single point (6 atoms, 864 k-points, spin-polarised): 58 s on 4 vCPUs (AMD EPYC).", "Together these used 26 vCPU-minutes."]}}